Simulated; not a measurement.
{"formula": "Ti10AlSb5", "space_group": "I422", "property": "relaxed structure and formation energy", "method": {"name": "r²SCAN", "program": "dft", "known_error": "On compounds other than oxides and halides in our tests, it missed measured formation enthalpies by 0.06 eV per atom and volumes by 1.6% on average. Its competing phases and elements may have used any of our builds. Put on one zero, their energies agreed within 0.13 meV per atom in nine of ten, but about one magnetic run in fifty ended in another state."}, "notes": ["A learned potential took the relaxation's first steps, and DFT finished it. No distortion of lower symmetry was looked for, except any that an order of spins or orbitals brings, so the crystal may be unstable against one.", "The values with spin–orbit coupling rest on a further run, with no atom moved and the spins started along c. All the others leave it out.", "The hull is built from a list of measured and predicted phases of these elements, in the same method. Most of those were relaxed by a learned potential and then loosely by DFT, which in a few left the potential's cell as it was.", "In our tests the cohesive energies of 22 transition metals missed by 0.4 eV per atom on average, and a compound carries its elements' errors in proportion.", "The states at the Fermi level are averaged over about 0.1 eV.", "A label such as Ti1 counts that element's sites, in the structure's order.", "The formation energy is relative to ω-Ti (lower in r²SCAN than its usual form), fcc Al and rhombohedral Sb.", "Our list of phases has no other structure of this formula, so none was compared."], "caution": "Some of these results are doubtful; see the notes after them.", "values": {"formation_energy_eV_per_atom": -0.577, "energy_above_hull_meV_per_atom": 0, "cohesive_energy_eV_per_atom": 4.52, "band_gap_eV": 0.0, "states_at_fermi_level_per_eV_per_atom": 0.9, "unenhanced_sommerfeld_coefficient_mJ_per_K2_per_mol_of_atoms": 2.12, "density_g_per_cm3": 6.37, "volume_Å3_per_atom": 18.15, "magnetic_order": "ferromagnetic", "kind_of_order_is_decided_in_this_method": false, "net_moment_μB_per_formula_unit": 0.93, "formation_energy_with_spin_orbit_eV_per_atom": -0.575, "band_gap_with_spin_orbit_eV": 0.0, "states_at_fermi_level_with_spin_orbit_per_eV_per_atom": 0.89, "dimensions_of_bonding": 3, "is_polar": false, "nearest_neighbours_Å": {"Al–Sb": 2.64, "Ti–Ti": 2.64, "Ti–Sb": 2.76, "Ti–Al": 2.77}, "neighbours": {"Ti1": "10 Ti (2 at 2.64, 4 at 3.27 and 4 at 3.31 Å) and 4 Sb at 2.76 Å", "Ti2": "1 Al at 2.77 Å, 5 Sb at 2.78 to 3.08 Å and 9 Ti at 2.98 to 3.50 Å", "Al": "2 Sb at 2.64 Å and 8 Ti at 2.77 Å", "Sb1": "2 Al at 2.64 Å and 8 Ti at 2.82 Å", "Sb2": "10 Ti at 2.76 to 3.08 Å"}, "shortest_distances_of_other_pairs_Å": {"Sb–Sb": 3.68}, "lowest_mixture_of_other_formulas": [{"formula": "Ti5Sb3", "space_group": "Pnma", "share_of_atoms": 0.5, "formation_energy_eV_per_atom": -0.562, "structure_is_from": "the Materials Project"}, {"formula": "Ti5AlSb2", "space_group": "I4/mcm", "share_of_atoms": 0.5, "formation_energy_eV_per_atom": -0.568, "structure_is_from": "OQMD"}], "energy_above_that_mixture_meV_per_atom": -12}, "structure": {"cell": {"a": 10.484, "c": 5.283}, "sites": [["Ti", "4c", 0, 0.5, 0], ["Ti", "16k", 0.0762, 0.2226, 0.2403], ["Al", "2a", 0, 0, 0], ["Sb", "2b", 0, 0, 0.5], ["Sb", "8j", 0.1634, 0.6634, 0.25]], "relaxed_in": "r²SCAN", "before_relaxation": {"source": "a guess, made by putting other elements into another crystal's structure, and relaxing or resizing it with learned potentials", "space_group": "I422", "cell": {"a": 10.526, "c": 5.253}, "sites": [["Ti", "4c", 0, 0.5, 0], ["Ti", "16k", 0.0761, 0.2228, 0.2427], ["Al", "2a", 0, 0, 0], ["Sb", "2b", 0, 0, 0.5], ["Sb", "8j", 0.1636, 0.6636, 0.25]]}}, "notes_on_the_results": {"notes": ["The relaxed crystal is itself among the listed phases, one built by analogy with a form of Ti₁₀FeSb₅.", "The magnetic order is undecided, since the lowest states are too close to rank with confidence. DFT often gives a metal weak moments that the real one lacks, so this one's may not be real."]}, "run_times": {"relaxation_and_ground_state": ["The learned potential PET-MAD, first guess at the structure, which DFT may not use (16 atoms): 15 s on 4 vCPUs (AMD EPYC).", "r²SCAN single point, 5 runs (16 atoms): from 22 s (160 k-points, light settings) to 53 s (160 k-points, spin-polarised, light settings) on 4 vCPUs (AMD EPYC), summing to 3.2 min.", "r²SCAN single point, 6 runs (16 atoms, spin-polarised): from 34 s to 77 s (both of those: 160 k-points, light settings) on 16 vCPUs (AMD EPYC), summing to 4.7 min.", "r²SCAN relaxation, 2 runs (16 atoms, 160 k-points, spin-polarised, 4 steps): 28 to 37 s each on 16 vCPUs (AMD EPYC).", "r²SCAN single point with band energies (16 atoms, 320 k-points, bands at 129 k-points, spin-polarised): 79 s on 16 vCPUs (AMD EPYC).", "r²SCAN single point with density of states (16 atoms, 81 k-points, 648-point k-mesh for the density of states, spin-polarised): 29 s on 16 vCPUs (AMD EPYC).", "r²SCAN+SOC single point with density of states (16 atoms, 81 k-points, 648-point k-mesh for the density of states): 93 s on 16 vCPUs (AMD EPYC).", "Together these used 2.7 vCPU-hours."]}}